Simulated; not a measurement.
{"film": "amorphous In₂O₃", "defect": "one added H", "series": "Added H atoms in amorphous In₂O₃, from site to site", "method": "Plane-wave PAW DFT in our DFT code, at the one k-point (¼, ¼, ¼) and at the film's own fixed lattice. r²SCAN found the structures, with the middle of a smooth cutoff at 330 eV in the searches and then at 540 eV. HSE06, DD-PBE0 and HISS are single points at those structures, at 510 eV. DD-PBE0 has 1/ε∞ = 0.243 of exact exchange, by the film's calculated ε∞, and HISS is a double range-separated hybrid. An even number of electrons was relaxed without spin, and then tested for a lower magnetic state in r²SCAN, but in the hybrids only at saddles with a narrow gap. \"HSE06, relaxed\" is no single point, but has each structure converged again in HSE06. At each charge DFT relaxed starting structures about the site, and for a full shell that stayed there a learned potential proposed more. The lowest form at the site was taken, which needn't be the lowest in the cell. Where hops were searched, it then settled, step by step, into any lower minimum that it reaches with its electrons kept, either over less than 0.2 eV or, if that minimum is no hop away, by a way no higher than its lowest hop. Values are for the settled form unless they say otherwise. H was searched throughout one sphere, of radius 3.5 Å about an O, so its forms lie at different places. At +1 it's a hydroxyl. At −1 it was searched as H⁻ on metal, and separately as a hydroxyl beside two electrons that metals trap within 4.2 Å of the H, and a level takes the lower of those in each method unless it says otherwise. That second search mostly began by drawing two metals together as the O between them made way. It had no learned potential, hops or settling, so how fast its form arises is unknown, and charge 0 wasn't started from it. A hop moves an O or H by over 1.5 Å to another site, or changes what an H is bonded to. It keeps any trapped electrons at every minimum and saddle on its way, and in r²SCAN has a barrier back of at least 0.15 eV. Its barrier is r²SCAN's highest saddle over the start, with no zero-point energy or correction for images. Where it has several, those within 0.1 eV of that one were tested too, and some lower ones, as where its prefactor is large. Its rate adds the waiting time over any of them that lengthens the wait by a quarter or more in some method. An untested one may still be the slowest. A rate is along that one way, and counts no time in any minimum but the start. A hop's end may fall further. A single hop may be undone, so these aren't the activation energies of diffusion. Climbing-image nudged elastic bands (NEBs) ran towards the likeliest neighbouring minima. A saddle was sought at each hump, and any that converged was relaxed down both sides, until saddles, or NEBs with no hump, joined the two ends, or a few rounds had run. The lowest hops found are given, with each sort of end in turn. Rates are from harmonic transition-state theory with quantum modes and no thermal expansion, times Skodje and Truhlar's tunnelling factor for a parabolic barrier. A prefactor is one saddle's rate divided by exp(−barrier/kT), so it includes the zero-point energy, which the barrier leaves out. Every method's rate has r²SCAN's prefactor, in which any other mode within 15 cm⁻¹ of zero counts as 15. The modes are the whole cell's, at the lower cutoff. Structures and charges are r²SCAN's. In, Ga and Zn count as bonded to O within 2.65, 2.35 and 2.5 Å, and to H within 2.45, 2.2 and 2.25. A bond to O is broken or made if it passes that by 0.15 Å on both sides. Coordinates are in Å from the O, the vacant site, the H or the middle of two H.", "film's_making": "The film is modelled by 7 cubic, periodic and stoichiometric cells of 180 atoms, with no surface and no hydrogen of their own. A learned potential cooled each from a melt, at 30 K/ps from 1,900 to 700 K, at no pressure. Most compositions were cooled more slowly, but those like this one then tend to crystallise. 5 more of this film's cells were dropped for beginning to crystallise. r²SCAN relaxed the cells to zero pressure, though a cube keeps a shear stress of about 1 GPa, and aged them: it put a vacancy (neutral, and +2) or a proton at each O, or a hydride beside each metal atom, relaxed, undid that and relaxed again, and kept any form that was over 0.04 eV lower with no O–O or metal–metal bond. A wider search can still find lower ones. A sputtered or ALD film isn't made so, and its structure may differ.", "known_errors": "At 34 sites r²SCAN's search was repeated with twice the effort and another seed. Of their 50 lowest barriers, 37 stayed within 0.05 eV. The rest moved by a median of 24%, and three several-fold, mostly as the defect began in another form. At the full cutoff and with opposite finite differences, 12 hops' r²SCAN prefactors moved by 0.08 of a decade (root mean square; 20%), but the harmonic approximation itself wasn't tested. Converged again in cells eight times as large, in r²SCAN at the lower cutoff, 61 barriers moved by 0.10 eV (root mean square; 12% of their mean), and most where the defect rearranges the film widely. Nine more had saddles whose filled level lay over r²SCAN's conduction edge or within 0.3 eV of it, and at least four of those ionised. Even with their electrons kept at the defect, the nine fell by 25% on average (17% in HSE06 at those structures), and two by over 75%. At the same structures, 31 r²SCAN barriers differed in VASP by 0.05 eV (root mean square; 6%). Against the RPA at the same structures, 36 barriers of defects with H were on average 12% lower in r²SCAN, and 7 to 8% in HSE06 and DD-PBE0, while HISS's scattered by 12%. For 24 of bare vacancies, the root mean square difference was 5% in HSE06 and DD-PBE0, 10% in r²SCAN and 14% in HISS. ", "lab_check": "We found no measurement of single hops in a film, or of H⁻'s, so only H⁺'s long-range diffusion was tested. For H⁺ in crystalline In₂O₃, HSE06's diffusivity at 450 °C was 6 times the measured one, within our bar of 30 times, but its activation energy was 44% (0.21 eV) too high, which misses our bar of 25%. In amorphous InGaZnO₄, HSE06's diffusivity (a geometric mean of eight cells) was off from four measured ones by a factor of 12 (from the logarithms' root mean square), within the bar of 30, being about 12 times too low at 100 °C and 19 times too high at 400. Its activation energy was 54% (0.44 eV) over the slope through those four, which misses the bar of 25%, and the other methods' were 46 to 68% over. The search was widened after the first comparison, in which HSE06 had a factor of 14 and 61%. The four are from one study, by way of a later paper's figure, of films rich in H whose ratio we took to be 1:1:1, and don't lie on one line: deuterium's slope up to 200 °C is 0.89 eV, and H's from 300 °C is 1.29. In crystalline ZnO, where we set no bar as measured slopes disagree, HSE06's diffusivity at 300 °C was about 85 times two measured ones, which traps may lower. Models of films' anneals and transistors' drift that were built on like calculations have missed their tests against measurements.", "cell": {"atoms": "In72 O108", "side_Å": 13.43, "film's_density_g/cm³": 6.77}, "site": "cell 5, site 174, an O that was chosen at random, apart from its cell's others", "charges": [{"charge": "+1", "start": {"hydrogen_is": "a hydroxyl", "hydrogen": [{"nearest_O_Å": 0.98, "next_O_Å": 1.92, "between_those_O_Å": 2.89, "nearest_O's_metals": "In at 2.23 Å (5 O), In at 2.31 Å (5 O), In at 2.38 Å (5 O)", "Bader_charge_e": 0.58}]}, "search": "16 relaxations at neighbouring places, 31 NEBs and 41 saddles", "hops": [{"hop": "the proton moves to another O", "saddles_on_the_way": 1, "H_moves_Å": [0.87], "film's_change": {"furthest_move": "O by 1.01 Å", "move_over_0.5_Å": "2 O", "bonds_broken": "3 In–O", "bonds_made": "2 In–O"}, "saddle": {"its_unstable_mode_moves_most": "H", "hydrogen": [{"nearest_O_Å": 1.13, "next_O_Å": 1.32, "between_those_O_Å": 2.43, "nearest_O's_metals": "In at 2.14 Å (5 O), In at 2.17 Å (6 O), In at 2.34 Å (6 O)", "Bader_charge_e": 0.6}], "atoms_within_3.5_Å_of_the_moving_H_xyz": "H 0.00 0.00 0.00; O -0.03 -1.00 -0.52; O 0.38 1.13 0.58; In 1.73 -0.50 -1.68; In 1.78 0.11 1.71; In -0.41 2.32 -0.94; In -0.72 -2.33 1.00; O -2.34 1.36 -0.42; O 1.12 -1.86 1.95; O 2.94 -0.30 0.00; O 1.04 1.45 -2.39; In -1.09 -2.23 -2.21; O 0.32 -1.10 -3.18; O -2.28 -2.47 -0.43; O -1.85 -1.59 2.50", "imaginary_wavenumber_cm⁻¹": 386}, "end": {"hydrogen_is": "a hydroxyl", "hydrogen": [{"nearest_O_Å": 1.007, "next_O_Å": 1.6, "between_those_O_Å": 2.57, "nearest_O's_metals": "In at 2.13 Å (5 O), In at 2.16 Å (6 O)", "Bader_charge_e": 0.6}]}, "end_over_the_start_eV": {"r²SCAN": 0.44, "HSE06": 0.33, "DD-PBE0": 0.34, "HISS": 0.29, "HSE06, relaxed": 0.33}, "barrier_eV": {"r²SCAN": 0.63, "HSE06": 0.56, "DD-PBE0": 0.58, "HISS": 0.58, "HSE06, relaxed": 0.57}, "barrier's_range_across_methods": {"eV": 0.06, "percent_of_their_mean": 11}, "zero-point_change_eV": -0.08, "rates": {"100 °C": {"prefactor_THz": 52.0, "log10_of_the_rate_per_second": {"r²SCAN": 5.2, "HSE06": 6.1, "DD-PBE0": 5.9, "HISS": 5.9, "HSE06, relaxed": 6.1}, "range_in_decades": 0.9, "H's_rate_over_D's": 2.8}, "250 °C": {"prefactor_THz": 23.0, "log10_of_the_rate_per_second": {"r²SCAN": 7.3, "HSE06": 7.9, "DD-PBE0": 7.8, "HISS": 7.8, "HSE06, relaxed": 7.9}, "range_in_decades": 0.6, "H's_rate_over_D's": 2.1}, "400 °C": {"prefactor_THz": 15.0, "log10_of_the_rate_per_second": {"r²SCAN": 8.5, "HSE06": 8.9, "DD-PBE0": 8.9, "HISS": 8.8, "HSE06, relaxed": 8.9}, "range_in_decades": 0.5, "H's_rate_over_D's": 1.8}}}, {"hop": "the proton moves to another O", "saddles_on_the_way": 2, "H_moves_Å": [3.54], "film's_change": {"furthest_move": "O by 0.57 Å", "move_over_0.5_Å": "1 O", "bonds_broken": "1 In–O", "bonds_made": "2 In–O"}, "saddle": {"its_unstable_mode_moves_most": "H", "hydrogen": [{"nearest_O_Å": 1.151, "next_O_Å": 1.32, "between_those_O_Å": 2.37, "nearest_O's_metals": "In at 2.08 Å (5 O), In at 2.18 Å (5 O), In at 2.29 Å (5 O)", "Bader_charge_e": 0.6}], "atoms_within_3.5_Å_of_the_moving_H_xyz": "H 0.00 0.00 0.00; O 0.13 -0.12 1.14; O -0.80 0.37 -0.99; In -2.00 -0.63 0.48; In 0.75 1.97 1.14; O 1.89 1.46 -0.55; In 0.67 1.29 -2.23; In 1.05 -1.72 2.11; O 1.99 -1.03 -1.97; O -0.80 -2.28 -2.07; In -0.38 -3.40 -0.35; O -2.00 -2.69 0.85; In -2.09 -0.51 -2.73; O 2.85 -1.79 0.92", "imaginary_wavenumber_cm⁻¹": 929}, "end": {"hydrogen_is": "a hydroxyl", "hydrogen": [{"nearest_O_Å": 0.985, "next_O_Å": 2.09, "between_those_O_Å": 2.75, "nearest_O's_metals": "In at 2.12 Å (5 O), In at 2.26 Å (5 O), In at 2.32 Å (5 O)", "Bader_charge_e": 0.62}]}, "end_over_the_start_eV": {"r²SCAN": 0.63, "HSE06": 0.61, "DD-PBE0": 0.61, "HISS": 0.64, "HSE06, relaxed": 0.61}, "barrier_eV": {"r²SCAN": 1.03, "HSE06": 0.98, "DD-PBE0": 0.99, "HISS": 1.02, "HSE06, relaxed": 0.98}, "barrier's_range_across_methods": {"eV": 0.05, "percent_of_their_mean": 5}, "zero-point_change_eV": -0.09, "other_saddles_that_slow_it": [{"over_r²SCAN's_highest_eV": {"r²SCAN": -0.13, "HSE06": -0.07, "DD-PBE0": -0.08, "HISS": -0.06}, "imaginary_wavenumber_cm⁻¹": 519, "zero-point_change_eV": -0.03, "prefactor_THz": {"100 °C": 25.0, "250 °C": 23.0, "400 °C": 22.0}}], "rates": {"100 °C": {"prefactor_THz": 180.0, "log10_of_the_rate_per_second": {"r²SCAN": 0.3, "HSE06": 0.8, "DD-PBE0": 0.7, "HISS": 0.1, "HSE06, relaxed": 0.8}, "range_in_decades": 0.6, "H's_rate_over_D's": 4.0}, "250 °C": {"prefactor_THz": 61.0, "log10_of_the_rate_per_second": {"r²SCAN": 3.8, "HSE06": 4.2, "DD-PBE0": 4.1, "HISS": 3.7, "HSE06, relaxed": 4.1}, "range_in_decades": 0.4, "H's_rate_over_D's": 2.6}, "400 °C": {"prefactor_THz": 35.0, "log10_of_the_rate_per_second": {"r²SCAN": 5.8, "HSE06": 6.1, "DD-PBE0": 6.0, "HISS": 5.7, "HSE06, relaxed": 6.0}, "range_in_decades": 0.3, "H's_rate_over_D's": 2.1}}, "notes": ["Its rates, and H's over D's (in r²SCAN), count the other saddle given too, while the barrier and the prefactor beside them are those of r²SCAN's highest alone. A height over it is from single points at both saddles, as the search left them, with spin tested only at a narrow gap. Relaxed HSE06 takes HSE06's."]}, {"hop": "the proton moves to another O", "saddles_on_the_way": 2, "at_the_highest": "H turns on its O", "H_moves_Å": [2.9], "film's_change": {"furthest_move": "In by 1.51 Å", "move_over_0.5_Å": "2 In and 2 O", "bonds_broken": "6 In–O", "bonds_made": "6 In–O"}, "saddle": {"its_unstable_mode_moves_most": "H", "hydrogen": [{"nearest_O_Å": 0.968, "next_O_Å": 2.33, "between_those_O_Å": 3.02, "nearest_O's_metals": "In at 2.25 Å (6 O), In at 2.34 Å (6 O), In at 2.53 Å (6 O)", "Bader_charge_e": 0.51}], "atoms_within_3.5_Å_of_the_moving_H_xyz": "H 0.00 0.00 0.00; O 0.17 0.04 0.95; In 1.89 1.28 0.20; In -1.44 -1.78 0.24; O 0.75 1.44 -1.66; O -0.44 -1.70 -1.60; In -1.31 1.29 -1.53; O -2.60 0.03 -0.27; In -0.39 1.66 2.55; O 2.18 -2.16 0.53; O 0.47 2.98 0.93; O 3.18 0.38 -1.32", "imaginary_wavenumber_cm⁻¹": 305}, "end": {"hydrogen_is": "a hydroxyl", "hydrogen": [{"nearest_O_Å": 0.979, "next_O_Å": 2.13, "between_those_O_Å": 2.8, "nearest_O's_metals": "In at 2.26 Å (6 O), In at 2.29 Å (6 O), In at 2.38 Å (6 O)", "Bader_charge_e": 0.58}]}, "end_over_the_start_eV": {"r²SCAN": 0.52, "HSE06": 0.41, "DD-PBE0": 0.42, "HISS": 0.34, "HSE06, relaxed": 0.41}, "barrier_eV": {"r²SCAN": 1.43, "HSE06": 1.37, "DD-PBE0": 1.38, "HISS": 1.37, "HSE06, relaxed": 1.37}, "barrier's_range_across_methods": {"eV": 0.06, "percent_of_their_mean": 4}, "zero-point_change_eV": -0.02, "rates": {"100 °C": {"prefactor_THz": 29.0, "log10_of_the_rate_per_second": {"r²SCAN": -5.8, "HSE06": -5.1, "DD-PBE0": -5.2, "HISS": -5.1, "HSE06, relaxed": -5.0}, "range_in_decades": 0.8, "H's_rate_over_D's": 1.3}, "250 °C": {"prefactor_THz": 30.0, "log10_of_the_rate_per_second": {"r²SCAN": -0.3, "HSE06": 0.3, "DD-PBE0": 0.2, "HISS": 0.2, "HSE06, relaxed": 0.3}, "range_in_decades": 0.6, "H's_rate_over_D's": 1.3}, "400 °C": {"prefactor_THz": 32.0, "log10_of_the_rate_per_second": {"r²SCAN": 2.8, "HSE06": 3.2, "DD-PBE0": 3.2, "HISS": 3.2, "HSE06, relaxed": 3.3}, "range_in_decades": 0.4, "H's_rate_over_D's": 1.2}}}]}, {"charge": "−1", "start": {"hydrogen_is": "H on metal", "hydrogen": [{"nearest_O_Å": 2.368, "its_metals": "In at 1.81 Å (5 O), In at 2.02 Å (5 O)", "Bader_charge_e": -0.4}]}, "search": "43 relaxations at neighbouring places, 11 NEBs and 18 saddles", "ionising": "It can give electrons to the conduction band, as it becomes a hydroxyl. In r²SCAN the lowest such way found has its top 0.37 eV over the start. That is only an upper bound, and has no rate, since the band lies well over its true edge at this k-point. That way is lower than any hop that was found at this charge, so in r²SCAN it would probably ionise first.", "hops": [{"hop": "H moves among the metals", "saddles_on_the_way": 1, "H_moves_Å": [2.28], "film's_change": {"furthest_move": "O by 1.48 Å", "move_over_0.5_Å": "2 O", "bonds_broken": "3 In–O", "bonds_made": "2 In–O"}, "saddle": {"its_unstable_mode_moves_most": "H", "hydrogen": [{"nearest_O_Å": 2.467, "its_metals": "In at 1.88 Å (5 O), In at 2.27 Å (5 O)", "Bader_charge_e": -0.42}], "atoms_within_3.5_Å_of_the_moving_H_xyz": "H 0.00 0.00 0.00; In -1.28 1.13 -0.79; In 1.20 1.18 1.52; O 2.36 0.67 -0.26; O 0.04 2.49 0.39; O -2.57 -0.15 0.34; O -1.18 -0.14 -2.72; O -0.65 -2.92 0.27; In 2.65 -1.39 -0.54; O 1.32 -1.51 -2.30; O 0.70 -0.13 3.13; In 0.79 0.58 -3.13; In -2.55 -2.17 0.65", "imaginary_wavenumber_cm⁻¹": 85}, "end": {"hydrogen_is": "H on metal", "hydrogen": [{"nearest_O_Å": 2.494, "its_metals": "In at 1.81 Å (4 O), In at 2.23 Å (5 O)", "Bader_charge_e": -0.4}]}, "end_over_the_start_eV": {"r²SCAN": 0.07, "HSE06": 0.04, "DD-PBE0": 0.05, "HISS": 0.01, "HSE06, relaxed": 0.04}, "barrier_eV": {"r²SCAN": 0.74, "HSE06": 0.85, "DD-PBE0": 0.84, "HISS": 0.96, "HSE06, relaxed": 0.82}, "barrier's_range_across_methods": {"eV": 0.22, "percent_of_their_mean": 26}, "zero-point_change_eV": -0.08, "rates": {"100 °C": {"prefactor_THz": 710.0, "log10_of_the_rate_per_second": {"r²SCAN": 4.8, "HSE06": 3.4, "DD-PBE0": 3.5, "HISS": 1.8, "HSE06, relaxed": 3.7}, "range_in_decades": 3.0, "H's_rate_over_D's": 1.4}, "250 °C": {"prefactor_THz": 500.0, "log10_of_the_rate_per_second": {"r²SCAN": 7.5, "HSE06": 6.6, "DD-PBE0": 6.6, "HISS": 5.4, "HSE06, relaxed": 6.8}, "range_in_decades": 2.1, "H's_rate_over_D's": 1.2}, "400 °C": {"prefactor_THz": 420.0, "log10_of_the_rate_per_second": {"r²SCAN": 9.1, "HSE06": 8.3, "DD-PBE0": 8.3, "HISS": 7.4, "HSE06, relaxed": 8.5}, "range_in_decades": 1.7, "H's_rate_over_D's": 1.1}}}]}], "note_on_the_runs": "A run of rough relaxations has up to four, with the time of all and the steps of the longest.", "run_times": ["rough r²SCAN relaxations of a search, in our DFT code, 16 runs (181 atoms): 170 to 693 s each on 8 vCPUs (AMD EPYC).", "rough r²SCAN bands, with their saddles and descents, in our DFT code, 42 runs (181 atoms): 251 to 2,971 s each on 8 vCPUs (AMD EPYC, Intel Xeon).", "r²SCAN saddle search and single point, in our DFT code, 5 runs (181 atoms): 376 to 512 s each on 8 vCPUs (AMD EPYC).", "single points in HSE06, DD-PBE0, HISS, with the search for lower states, in our DFT code, 8 runs (181 atoms): 37 to 59 s each on one H200.", "HSE06 saddle search and single point, in our DFT code, 4 runs (181 atoms): 34 to 50 s each on one H200.", "r²SCAN relaxation and single point, in our DFT code, 4 runs (181 atoms): 284 to 396 s each on 8 vCPUs (AMD EPYC).", "HSE06 relaxation and single point, in our DFT code, 4 runs (181 atoms): 21 to 31 s each on one H200.", "the whole cell's rough r²SCAN force constants, by finite differences, in our DFT code, 6 runs (181 atoms): 221 to 292 s each on one H200.", "the whole cell's rough r²SCAN force constants, by finite differences, in our DFT code (181 atoms): 263 s on one H100.", "single points in r²SCAN, HSE06, DD-PBE0, HISS, with the search for lower states, in our DFT code, 2 runs (181 atoms): 49 to 54 s each on one H100."]}